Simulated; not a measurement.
{"formula": "RbMnO2", "space_group": "P-1", "property": "Bader charges", "method": {"name": "r²SCAN+U (U = 1.7 eV on Mn), with Bader's analysis of the density", "program": "our DFT code", "known_error": "In our tests on over 100 crystals, our DFT code's and VASP's mean charges of an element differed by 0.01 e in the median, and by about 0.3 e at most, in perchlorates, where our DFT code's match a calculation with all the electrons."}, "notes": ["A Bader charge is not an oxidation state: in a salt it's usually smaller, and in an alloy it also counts how the atoms share the space.", "Our own script averages the atoms' charges, and gives any maximum of the density on a bond between two like atoms of a non-metal or metalloid to those atoms.", "The remaining notes are on the crystal's structure and ground state.", "In our tests on oxides, the gap in r²SCAN with a U missed measured ones by 0.5 eV on average, and was about as often too wide as too narrow.", "r²SCAN+U can choose the wrong magnetic order, or give one to a crystal that really has none."], "structure": {"cell": {"a": 6.564, "b": 7.725, "c": 8.498, "alpha": 77.54, "beta": 88.49, "gamma": 78.83}, "sites": [["Rb", "2i", 0.0191, 0.457, 0.2673], ["Rb", "2i", 0.1535, 0.1113, 0.6185], ["Rb", "2i", 0.1724, 0.1291, 0.0288], ["Mn", "2i", 0.4016, 0.6729, 0.0487], ["Mn", "2i", 0.404, 0.6764, 0.3816], ["Mn", "2i", 0.4156, 0.6777, 0.7144], ["O", "2i", 0.2128, 0.763, 0.2007], ["O", "2i", 0.2277, 0.7686, 0.5365], ["O", "2i", 0.2284, 0.7772, 0.8626], ["O", "2i", 0.3888, 0.3807, 0.4464], ["O", "2i", 0.3897, 0.382, 0.1075], ["O", "2i", 0.3968, 0.3734, 0.7794]], "relaxed_in": "r²SCAN+U (U = 1.7 eV on Mn)", "starting_structure": "a calculated one from the Materials Project"}, "values": {"mean_charges_e": {"Rb": 0.84, "Mn": 1.71, "O": -1.28}, "mean_basin_volumes_Å3": {"Rb": 25.8, "Mn": 10.5, "O": 15.7}}, "ground_state": {"method": "r²SCAN+U", "program": "our DFT code", "energy_above_hull_meV_per_atom": 0, "magnetic_order": "antiferromagnetic"}, "run_times": {"this_property": ["Our DFT code, r²SCAN+U single point with Bader charges (48 atoms, 48 k-points, spin-polarised): 93 s on 16 vCPUs (AMD EPYC)."]}}